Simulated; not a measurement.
{"formula": "V2O5", "space_group": "P2_1/m", "property": "point defect", "of": {"defect": "V vacancy", "site": ["V", "2e", 0.742, 0.25, 0.2181]}, "method": {"name": "r²SCAN+rVV10 supercell at one k-point, searched from several starting structures in PBEsol, corrected for its size, and set against HSE06's band edges", "program": "VASP 6.6.1, with our DFT code for the band edges and the permittivity, our DFT code for the search for higher spins, and pydefect 0.10.1 for the correction", "known_error": "This sort of defect wasn't checked systematically, but donors' levels deeper than 0.1 eV were 0.4 eV from measured ones on average, and anion vacancies' 0.6 eV; formation energies were 0.5 eV off for Schottky and Frenkel pairs, nearly all in halides, and a like calculation of neutral oxygen vacancies was 0.8 eV off."}, "notes": ["Charges from +1 to −5 were calculated, in a supercell of 84 atoms whose images lie 10.0 Å apart. There, at one mean-value k-point, away from Γ, VASP relaxed 53 defect structures with PBEsol, and then, with r²SCAN+rVV10, the best at each charge that the defect held. A relaxation stops, often at its first step in the second functional, once it is predicted to gain under 4 meV more in the first or 8 meV in the second, and that gain is counted. One that runs out of steps may have up to 50 meV left. The size correction (after Kumagai and Oba) uses a static permittivity of 6 to 48 by axis. Of two sites it is on the one that is lowest at a charge of −5, by 1.06 eV in PBEsol. Its other charges were started only there, and on another site its levels may differ.", "The remaining notes are on the crystal's structure and ground state.", "The measured crystal that matches it was made under high pressure, and may be only metastable at normal pressure.", "A real form can lie above another if it is made at high pressure or temperature. DFT can also misrank two forms, as r²SCAN puts rutile above anatase, and hcp Co above bcc.", "The gap in r²SCAN+rVV10 is typically 20 to 30% too narrow, by our tests."], "caution": "Some of these results are doubtful; see the notes after them.", "values": {"host_band_gap_eV": 2.89, "stable_charges": null, "transition_levels": [{"charges": "+1/0", "above_valence_band_eV": null, "below_conduction_band_eV": null}, {"charges": "0/-1", "above_valence_band_eV": 1.34, "below_conduction_band_eV": 1.55}, {"charges": "-1/-5", "above_valence_band_eV": 2.39, "below_conduction_band_eV": 0.5}], "formation_energy_with_fermi_level_at_valence_band_top_eV": {"+1": null, "0": 5.1, "-1": 6.44, "-2": 8.98, "-4": 14.49, "-5": 15.99}, "formation_energy_with_fermi_level_in_mid_gap_eV": 5.0, "growth_for_these_energies": {"chemical_potentials_from_elements_at_0_K_eV": {"V": -6.13}, "in_equilibrium_with": ["solid V₃O₇ from the Materials Project"]}, "unpaired_electrons": {"+1": 0, "0": 1, "-1": 2, "-5": 0}}, "structure": {"cell": {"a": 6.261, "b": 3.537, "c": 7.043, "beta": 90.46}, "sites": [["V", "2e", 0.1953, 0.25, 0.4002], ["V", "2e", 0.742, 0.25, 0.2181], ["O", "2e", 0.0369, 0.25, 0.1983], ["O", "2e", 0.261, 0.25, 0.6958], ["O", "2e", 0.4397, 0.25, 0.3242], ["O", "2e", 0.6765, 0.25, 0.0038], ["O", "2e", 0.8542, 0.25, 0.5325]], "relaxed_in": "r²SCAN+rVV10", "starting_structure": "a measured one from the Crystallography Open Database"}, "ground_state": {"method": "r²SCAN+rVV10", "program": "our DFT code", "energy_above_hull_meV_per_atom": 16, "magnetic_order": "none"}, "notes_on_the_results": {"notes": ["Aligned by the mean electrostatic potential, HSE06's valence-band top lies 0.61 eV below r²SCAN+rVV10's, and its conduction-band bottom 0.52 eV above r²SCAN+rVV10's, whose gap is 1.76 eV with the supercell's settings. Unless it is said below, a deep level stays put while those edges move, so its depth changes by that edge's shift.", "The level (−1/−5) takes more than one electron at once, but the energy at a charge of −3 isn't settled, so a negative U isn't shown.", "At a charge of −5, one V atom nearby moves 1.3 Å, to lie between two empty sites, and then has 4 O at 1.60 to 1.83 Å. At a charge of −1, with two unpaired electrons and 94% of the atoms' spin on two O, one O atom nearby moves 1.3 Å, and then has 1 O at 1.21 Å. At a charge of 0, with one unpaired electron and 75% of the atoms' spin on two O, one O atom nearby moves 1.7 Å, into the empty site, and then has 2 O at 1.32 to 1.40 Å. At a charge of +1, one O atom nearby moves 1.6 Å, into the empty site, and then has 2 O at 1.29 Å.", "By these energies the crystal can't form from O₂ at 1000 K and 1 bar (−1.10 eV for O), so the growth that needs the least of that gas is taken, whether or not it is the best.", "Where a closed shell's last filled and first empty orbitals lay close in energy and were at least partly localised, our DFT code relaxed it in r²SCAN+rVV10 both without spin and as a triplet. For the charge of −3, where they lay 0.24 eV apart, the triplet puts an electron into the conduction band, and so isn't counted as a state of the defect; its total energy is 0.24 eV lower than the closed shell's. With the true, wider gap the defect might hold such a triplet, so the spin at −3 is unsure in r²SCAN+rVV10. No state with opposed spins and no net moment was sought.", "For the charge of −3 the higher spin is passed over only for how its spread carriers are counted. With the true, wider gap the defect might hold them otherwise than in r²SCAN+rVV10, and that spin might then be the lower. So the energy at a charge of −3 turns on that, and isn't settled.", "At a charge of 0 the defect can capture an electron from the conduction-band bottom, which frees 1.55 eV. Its luminescence isn't settled, since with the atoms held the charge of −1 didn't stay on the defect, so these numbers are only for information. The atoms then move, by 5.2 amu^½ Å in mass-weighted distance, and give 1.35 eV to phonons, so the emission peaks at 0.21 eV. Of that relaxation, 0.13 eV is the correction for the cell's size, mostly for the ions' polarisation beyond it. The motion and its forces are only those within the cell. By the forces that set off that motion, the phonons' mean energy is 10 meV, and so the Huang–Rhys factor is 134. That makes the band 0.27 eV wide at half its height in the cold, and 0.62 eV at 300 K. The two states' parabolas cross 0.01 eV up, which is the classical barrier to capture without light. Any error in HSE06's gap passes into these energies.", "At a charge of −3 or above, the vacancy's holes can bond the anions around it in many ways. So further starting structures brought those anions together, or moved one towards the empty site. The most promising new structures, if any, were also relaxed in r²SCAN+rVV10, and count where it finds them clearly lower. A still lower one isn't ruled out. At a charge of −5 the correction for the cell's size is 1.9 eV. It takes the charge as a point, and hasn't been tested here at so high a charge, so what rests on that state is less sure than usual.", "This method gives each carrier all of its band edge's move from r²SCAN to HSE06, or none of it, though a carrier may really take a part. Carriers that several atoms near the defect share are given none, which may leave the calculated state too low at a charge of +1. So the energy at a charge of +1 turns on that, and isn't settled. That leaves the list of stable charges and the level (+1/0) unsettled.", "These numbers aren't settled, and are only for information. The charges that came out stable are +1, 0, −1 and −5. With the Fermi level at the valence-band top, the formation energy came out at 4.30 eV at a charge of +1 and 11.99 eV at −3. Counted from the valence-band top, the runs put the level (+1/0) at 0.80 eV.", "The size correction reaches 1.9 eV, so the energy at a charge of −5 is less sure. The level (−1/−5) lies inside r²SCAN's own conduction band, and would leave the gap if it moved with that edge to HSE06's. Each charge's spin was chosen at a k-point that splits degenerate levels, and in PBEsol unless another came close there or a triplet was run as above, so a higher one may be the true one. Only the nearest neighbours are listed, so longer bonds may be left out. In such a compound of V, HSE06's gap may be too wide as well as too narrow, and the levels' depths err with it. The edges' error also passes into the formation energies of charged states, and of those with a shallow or localised carrier.", "The remaining notes are on the crystal's structure and ground state.", "The crystal lies 16 meV per atom above another structure of this formula, one from our own calculations in space group P4/n."]}, "run_times": {"this_property": ["Our DFT code, r²SCAN single point, 2 runs (14 atoms): 8 s (60 k-points) and 17 s (252 k-points) on 4 vCPUs.", "Our DFT code, r²SCAN single point with band energies (14 atoms, 60 k-points, bands at 137 k-points): 7 s on 16 vCPUs (AMD EPYC).", "Our DFT code, r²SCAN single point with band energies, 4 runs (14 atoms): from 6 s (60 k-points, bands at 10 k-points) to 11 s (108 k-points, bands at 4 k-points) on 4 vCPUs, summing to 37 s.", "Our DFT code, HSE06 single point with band energies (14 atoms, 72 k-points, bands at 6 k-points): 93 s on 16 vCPUs (AMD EPYC).", "Our DFT code, r²SCAN DFPT Γ-point phonons, permittivity and Born charges with their ground state (14 atoms, 96 k-points, further k-points of its own for the field's response): 23 s on 16 vCPUs (AMD EPYC).", "pydefect, finite-size charge corrections, 67 runs: 2 to 8 s each on 4 vCPUs, summing to 3.0 min.", "Our DFT code, r²SCAN+rVV10 relaxation of a supercell's atoms, to compare its spins, 2 runs (83 atoms, 1 k-point): 92 s (3 steps) and 7.8 min (spin-polarised, 7 steps) on 4 vCPUs (Intel Xeon).", "Its runs, timed or not, include those on the perfect crystal, and any on an element, but not those behind its hull of competing phases."]}}